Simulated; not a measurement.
{"formula": "V4GaAlN2", "space_group": "P-6m2", "property": "magnetic ground state among collinear orders", "method": {"name": "r²SCAN", "program": "dft", "known_error": "On metals of V to Ni other than oxides and halides in our tests, it told rightly whether a magnet has a net moment or is an antiferromagnet in 82 of 96, made strong magnets' net moments 14% too large on average, and gave moments to 13 of 22 that have no magnetic order. Its competing phases and elements may have used any of our builds. Put on one zero, their energies agreed within 0.13 meV per atom in nine of ten, but about one magnetic run in fifty ended in another state."}, "notes": ["The moments are spins alone, and a site's is that within a sphere whose radius is about 0.4 of its atom's shortest bond.", "A label such as V1 counts that element's sites, in the structure's order.", "Plain r²SCAN's moments in the antiferromagnetic metals that we tested were about right where the measured ones are large, but 1 to 2 μB too high where those are about 2 μB or less. Plain r²SCAN also gives moments, small or large, to many metals that have no magnetic order."], "caution": "Some of these results are doubtful; see the notes after them.", "values": {"magnetic_order": "antiferromagnetic", "kind_of_order_is_decided_in_this_method": true, "net_moment_μB_per_formula_unit": 0.0, "site_moments_μB": {"V1": [0.72, -0.72], "V2": [0.74, -0.74]}, "list_of_orders": [{"order": "the ground state's order (spins opposed in 1/3 of the V1–V2 pairs at 2.77 Å, 2/3 of the V1–V1 pairs at 2.86 Å, 2/3 of the V2–V2 pairs at 2.86 Å, all of the V1–V2 pairs at 3.98 Å, none of the V2–V2 pairs at 4.21 Å and none of the V1–V1 pairs at 4.31 Å)", "energy_meV_per_magnetic_atom": -10.0}, {"order": "spins opposed in 2/3 of the V1–V1 pairs at 2.86 Å and none at 4.31 Å (0.6 μB on only half of the V)", "energy_meV_per_magnetic_atom": -6.7}, {"order": "spins opposed in 2/3 of the V2–V2 pairs at 2.86 Å and none at 4.21 Å (0.5 μB on only half of the V)", "energy_meV_per_magnetic_atom": -2.5}, {"order": "no moments", "energy_meV_per_magnetic_atom": 0}]}, "structure": {"cell": {"a": 2.862, "c": 13.137}, "sites": [["V", "2g", 0, 0, 0.3348], ["V", "2h", "1/3", "2/3", 0.1614], ["Ga", "1a", 0, 0, 0], ["Al", "1d", "1/3", "2/3", 0.5], ["N", "2i", "2/3", "1/3", 0.2478]], "relaxed_in": "r²SCAN", "starting_structure": "a calculated one, made by putting other elements into a structure from the Materials Project or the Crystallography Open Database and relaxing it with the learned potential PET-OMat"}, "ground_state": {"method": "r²SCAN", "program": "dft", "energy_above_hull_meV_per_atom": 46}, "notes_on_the_results": {"notes": ["By their coarse meshes of k-points, the list's energies can be several meV off.", "Spins are opposed in 1/3 of the V1–V2 pairs at 2.81 Å and in 2/3 of the V1–V1 pairs at 2.86 Å. The pairs that N bridges at over 140° are V–N–V at 4.01 Å (180°), all opposed.", "This is the lowest state found from 20 collinear starts. The list's distances and energies, per V, are from rougher runs with fewer k-points, on the structure relaxed from parallel spins. With the two compared states relaxed and with the full k-points, this state lies 14.0 meV per V below the state without moments. The list leaves out further states, from −1.6 up.", "In its magnetic order, a distortion strains the crystal by up to 0.3%, which is averaged out in the structure that is given."]}}